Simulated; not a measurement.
{"material": "amorphous As₃₁Si₁₁Se₃₁S₂₇", "nominal_atomic_percent": {"As": 31.0, "S": 27.0, "Se": 31.0, "Si": 11.0}, "how_its_cells_were_made": "A learned potential (a NEP) cooled 6 melts of about 100 atoms (starting temperature 1200 K) at 0.7 K/ps, under 0.3 GPa, and another, PET-MAD, annealed them. VASP, in r²SCAN+rVV10 without spin, then relaxed each glass's atoms and volume at 0 K. The melts were cooled under a load, which was chosen to bring six trial glasses near their measured densities. So fast a quench leaves more disorder than a real glass has, and the composition may really crystallise or unmix.", "cells": 6, "density": {"method": "The volume that VASP's r²SCAN+rVV10 gave after the learned potential's quench.", "known_error": "It was about 4% under the measured density in 32 chalcogenide glasses and films.", "g_per_cm3": 3.52}, "thermal_conductivity": {"method": "Calculated by the harmonic theory of Allen and Feldman, in r²SCAN+rVV10 without spin, by our plane-wave PAW DFT code. That relaxed each cell's atoms again at its volume, to 0.003 eV/Å, and found its force constants by perturbation theory, at 300 eV and Γ. They were interpolated to 4×4×4 wavevectors, with the long-ranged forces of the Born charges. Those forces are left out in cell 6, where the filled and empty levels at that k-point, which may be a defect's, lie within 0.5 eV, and the levels there are smeared by 0.05 eV. A mode's diffusivity sums its couplings to the others by the heat flux, and we gave that sum's delta function a Gaussian's standard deviation of 0.52 to 0.58 meV, which is four spacings of the lower half of the modes. The modes have Bose–Einstein statistics, and the structure is frozen at every temperature. Anharmonicity, the long free paths of sound waves, any electrons' heat and a film's interfaces are left out.", "known_error": "It usually reads low, and it failed its check on changes. For about 35 chalcogenide glasses and films at room temperature, it gave a median of about 0.75 of the measured value, and 0.6 to 1.15 for eight in ten. Most bulk selenides read about 0.7, as did Ge₂Sb₂Te₅, the best-measured film, while one laboratory's films and two Te-rich glasses mostly read high. It followed the changes among bulk Ge–Ga–Se glasses, but among like tellurides it did worse than assuming none. Other temperatures are unchecked, and many such glasses soften or crystallise below 600 K.", "numerical_tests": "In tests on about ten chalcogenide cells, another k-point moved the value at 300 K by up to 4%, and the recommended 500 eV by about 1% at most. Leaving out the Born charges' forces lowered it by 2 to 6%. VASP's force constants, with our own sum, gave 7% more in one cell. Twice the atoms moved GeSe₂'s by −1 ± 3%.", "cautions": ["Some of these results are doubtful; see the notes after them."], "at_300_k_w_per_m_k": 0.144, "its_standard_error_over_the_cells": 0.006, "by_cell_at_300_k_w_per_m_k": {"1": 0.144, "2": 0.131, "3": 0.129, "4": 0.146, "5": 0.148, "6": 0.167}, "thermal_diffusivity_at_300_k_mm2_per_s": 0.108, "by_temperature_w_per_m_k": {"100 K": 0.127, "150 K": 0.136, "200 K": 0.14, "250 K": 0.143, "300 K": 0.144, "400 K": 0.146, "500 K": 0.146, "600 K": 0.147}, "notes_on_the_results": {"cautions": ["In cell 1, some interpolated modes away from Γ are imaginary, and are left out."]}}, "minimum_thermal_conductivity": {"method": "Cahill and Pohl's formula, for comparison, with the speeds of sound from Voigt's averages of VASP's r²SCAN+rVV10 elastic constants. For those a learned potential proposed how the ions follow a strain.", "known_error": "It reads high. For about 35 chalcogenides, the value at 300 K was a median 1.3 times the measured one, and 1.1 to 2.1 for eight in ten. Such cells' Young's moduli average about 14% under the measured ones, so the speeds are probably a little low.", "longitudinal_and_transverse_speeds_km_per_s": [2.38, 1.28], "at_300_k_w_per_m_k": 0.29, "at_high_temperature_w_per_m_k": 0.3}, "thermodynamics": {"method": "Our harmonic sums over the same r²SCAN+rVV10 modes of our DFT code, at constant volume.", "known_error": "They weren't checked against measurements. They leave out anharmonicity, expansion, the glass transition and the configurational entropy.", "heat_capacity_j_per_g_k": {"100 K": 0.245, "150 K": 0.306, "200 K": 0.343, "250 K": 0.365, "300 K": 0.379, "400 K": 0.395, "500 K": 0.403, "600 K": 0.408}, "vibrational_entropy_at_300_k_j_per_k_and_mole_of_atoms": 35.5, "zero_point_energy_mev_per_atom": 36.7}, "vibrations": {"method": "Our sums over the same harmonic r²SCAN+rVV10 modes and Allen–Feldman diffusivities of our DFT code, with the cells pooled. A participation ratio is 1 where all atoms share a mode's energy equally.", "known_error": "They weren't checked against measurements. In four cells of various glasses, VASP's wavenumbers agreed within about 5 cm⁻¹ (root mean square). So small a cell describes the lowest band poorly, and overstates a localised mode's participation ratio.", "columns": ["per cent of the modes", "their mean diffusivity in mm²/s", "per cent of the conductivity at 300 K", "their mean participation ratio at Γ", "per cent of the infrared intensity at Γ, by the Born charges of cells 1, 2, 3, 4 and 5"], "by_wavenumber_per_cm": {"0 to 50": [13.3, 0.314, 42.8, 0.4, 0.3], "50 to 100": [18.8, 0.179, 34.0, 0.39, 1.4], "100 to 150": [14.5, 0.089, 12.8, 0.32, 2.2], "150 to 200": [9.5, 0.033, 3.0, 0.17, 3.7], "200 to 250": [13.6, 0.029, 3.6, 0.14, 14.1], "250 to 300": [8.7, 0.016, 1.2, 0.09, 5.4], "300 to 350": [6.0, 0.017, 0.8, 0.07, 13.1], "350 to 400": [5.0, 0.011, 0.4, 0.05, 6.8], "400 to 450": [2.4, 0.005, 0.1, 0.03, 7.5], "450 to 500": [3.0, 0.029, 0.6, 0.06, 24.0], "500 to 550": [3.2, 0.021, 0.4, 0.05, 16.2], "550 to 600": [2.1, 0.009, 0.1, 0.05, 5.4]}}, "dielectric_response": {"method": "Perturbation theory in r²SCAN+rVV10 by our DFT code, on one shifted k-point, with the ions' part from the harmonic modes at Γ. One soft mode can dominate that part in a cell, so these are medians over cells 1, 2, 3, 4 and 5.", "known_error": "These weren't checked against measurements, and defect levels in a quenched cell's gap can inflate them. In 99 chalcogenide cells the electronic constant was a median 6% above that of a method in VASP, and the static one 9%.", "electronic_dielectric_constant": 6.22, "static_dielectric_constant": 8.47, "mean_born_charges_e": {"As": 1.34, "S": -1.37, "Se": -1.07, "Si": 2.52}}, "run_times": ["r²SCAN+rVV10 relaxation, perturbation theory with a field and Allen–Feldman sums in our DFT code, 5 runs (97 to 103 atoms): 615 to 1,018 s each on 16 vCPUs (AMD EPYC).", "r²SCAN+rVV10 relaxation, perturbation theory and Allen–Feldman sums in our DFT code (103 atoms): 710 s on 16 vCPUs (AMD EPYC)."]}